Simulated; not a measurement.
{"formula": "SrTeSe2", "space_group": "Pm", "property": "doping limits", "method": {"name": "r²SCAN+rVV10 supercells of the charged native defects, at one k-point, corrected for their size, and set against HSE06's band edges", "program": "VASP 6.6.1, with our DFT code for the band edges and the permittivity, and pydefect 0.10.1 for the correction", "known_error": "Where two crystals' limits differed by 0.75 eV or more, the one with the lower value had reached the higher measured carrier density in 26 of 26 p-type pairs, mostly against three oxides, and 36 of 47 n-type ones, and in wide gaps the limits can be too hopeful by 0.7 eV or more."}, "notes": ["A limit is the Fermi level at which the first of these native defects costs nothing, and says nothing of whether a dopant dissolves or is shallow.", "The remaining notes are on the crystal's structure and ground state.", "Without spin–orbit coupling, a narrow gap in r²SCAN+rVV10 of a compound of Sb, Te, Hg or Tl can be too wide as well as too narrow.", "With spin–orbit coupling a gap in r²SCAN+rVV10 is usually too narrow, so it needn't be nearer the real one than the gap without."], "caution": "Some of these results are doubtful; see the notes after them.", "structure": {"cell": {"a": 4.434, "b": 7.746, "c": 7.077, "beta": 92.34}, "sites": [["Sr", "1a", 0, 0, 0], ["Sr", "1b", 0.0126, 0.5, 0.3013], ["Te", "1a", 0.2559, 0, 0.4734], ["Te", "1b", 0.3258, 0.5, 0.8731], ["Se", "2c", -0.0094, 0.25, 0.6492], ["Se", "2c", 0.5133, 0.2546, 0.1405]], "relaxed_in": "r²SCAN+rVV10", "starting_structure": "a calculated one from the Alexandria database"}, "values": {"host_band_gap_eV": 0.94, "p_type_limit_above_valence_band_eV": null, "n_type_limit_below_conduction_band_eV": 0.17, "growth_for_these_limits": "the only one that competing phases leave"}, "ground_state": {"method": "r²SCAN+rVV10", "program": "our DFT code", "energy_above_hull_meV_per_atom": 56, "magnetic_order": "none"}, "notes_on_the_results": {"notes": ["The limits are from vacancies of Sr, Te and Se; interstitial Sr, Te and Se; the antisites Sr on Te, Sr on Se, Te on Sr, Te on Se, Se on Sr and Se on Te. Net charges are in brackets, with any spin. The elements' usual charges are no guide here, so each is taken with its electrons paired at growing charges of both signs, up to one that is too great for it, and beyond 4 only as far as its ions' full charges lead. One that involves only Sr keeps its usual charge, though. Unpaired electrons are tried where one of those states has a level for them. A listed state needn't be the defect's stable one anywhere in the gap, and at a high charge may include carriers that the host traps beside it. A defect that rebuilds its bonds in a way that wasn't calculated may cost less, which would make a limit too hopeful. The supercell has 48 atoms, and its images lie 11.5 Å apart. There, at one mean-value k-point, away from Γ, VASP relaxed 164 defect structures with PBEsol, and then, with r²SCAN+rVV10, each defect's best at each charge that it held. A relaxation stops, often at its first step in the second functional, once it is predicted to gain under 4 meV more in the first or 8 meV in the second, and that gain is counted. One that runs out of steps may have up to 50 meV left. The size correction (after Kumagai and Oba) uses a static permittivity of 9 to 41 by axis.", "Aligned by the mean electrostatic potential, HSE06's valence-band top lies 0.21 eV below r²SCAN+rVV10's, and its conduction-band bottom 0.14 eV above r²SCAN+rVV10's, whose gap is 0.59 eV with the supercell's settings. These values leave out spin–orbit coupling, which narrows the ground state's gap by 0.12 eV. The chemical potentials are bounded by the crystal's competing phases, calculated in our DFT code with r²SCAN+rVV10 at 0 K. Any lower form of its own formula is ignored. These energies put the crystal 56 meV per atom above its competing phases of other formulas, so it is taken as level with them, which narrows the chemical potentials' range or fixes them. No growth is in equilibrium with so unstable a crystal. Its own atoms' chemical potentials are on average 0.06 eV higher than those that are used, and one element's may be many times that, which could shift a limit either way.", "p-type limit: not settled, since the whole cell rearranged around one form of interstitial Sr (2+), interstitial Te (4+) and interstitial Te (6+), which might pin first. The structures that did settle put it at −0.31 eV or more, counted from the valence-band top into the gap. Only with the Fermi level at that value would Te on Sr (2+) cost nothing. This is with chemical potentials, counted from the elements at 0 K, of −4.68 eV for Sr, 0.00 eV for Te and −0.09 eV for Se, in equilibrium with elemental Te, solid SrSe from the Materials Project and solid SrTeSe₃ (structure by analogy). The limit depends on how stable solid SrTeSe₃ really is, for which only a predicted structure was used.", "In that growth, with the Fermi level at the valence-band top, the formation energies, in the order in which the donors would pin it, are 0.62 eV for Te on Sr (2+), 0.91 eV for interstitial Te (2+), 1.05 eV for the Se vacancy (2+), 1.08 eV for Se on Sr (2+), 1.52 eV for the Te vacancy (2+), 1.00 eV for interstitial Se (+, spin 1/2), 2.15 eV for interstitial Sr (2+), 2.16 eV for Sr on Se (2+) and 1.14 eV for Se on Sr (+, spin 1/2). For Sr on Se (4+) there is only a rough estimate from PBEsol, by which it would pin the Fermi level later. Te on Sr (2+) has 4 Se at 2.73 to 2.99 Å and 1 Te at 3.08 Å, where Sr had 6 Se at 3.12 to 3.15 Å and 1 Te at 3.49 Å (of which 2 Se are now 3.59 Å away), and lies 0.6 Å off the site.", "n-type limit: 0.17 eV, counted from the conduction-band bottom into the gap. With the Fermi level there, the Sr vacancy (2−) costs nothing. By HSE06's edges that is too near the edge to tell whether n-type doping is hindered. This is in the same growth. The limit depends on how stable solid SrTeSe₃ really is, for which only a predicted structure was used.", "In that growth, with the Fermi level at the conduction-band bottom, the formation energies, in the order in which the acceptors would pin it, are −0.34 eV for the Sr vacancy (2−), −0.04 eV for the Te vacancy (2−), 0.85 eV for Se on Sr (4−), 0.54 eV for the Se vacancy (2−), 0.81 eV for Se on Sr (3−, spin 1/2), 0.55 eV for Se on Te (2−), 0.64 eV for interstitial Se (2−), 0.69 eV for Se on Sr (2−), 0.40 eV for Se on Te (−, spin 1/2), 1.63 eV for Te on Sr (3−, spin 1/2), 2.29 eV for Te on Sr (4−), 1.19 eV for Te on Sr (2−), 1.21 eV for interstitial Te (2−), 3.17 eV for Sr on Se (4−), 0.95 eV for Te on Sr (−, spin 1/2), 1.01 eV for the Se vacancy (−, spin 1/2), 3.05 eV for Sr on Se (3−, spin 1/2) and 2.58 eV for Sr on Se (2−). Where a defect costs more at a greater charge, by these energies it never takes that charge with the Fermi level in the gap. For interstitial Te (4−), interstitial Se (4−) and interstitial Se (3−) there is only a rough estimate from PBEsol, by which each would pin the Fermi level later. Around the Sr vacancy (2−), its 6 nearest Se (at first 3.10 to 3.17 Å away) move by under 0.05 Å on average, and its nearest Te (at first 3.38 Å away) moves about 0.1 Å inwards.", "The Te vacancy (4+), the Te vacancy (3+), the Se vacancy (4+), the Se vacancy (+), the Se vacancy (3+), interstitial Se (2+), interstitial Se (4+), interstitial Se (3+), Sr on Te (2+), Sr on Te (+), Te on Sr (4+), Te on Sr (3+), Te on Se (2+), Te on Se (+), Se on Sr (4+), Se on Sr (3+), Se on Te (2+), Se on Te (+) and the Te vacancy (−) are left out, since each doesn't hold that charge here, and takes electrons from the valence band or from distant atoms. The Te vacancy (4−), the Te vacancy (3−), the Se vacancy (4−), the Se vacancy (3−), Sr on Te (2−), Sr on Te (−), Sr on Se (−), Te on Se (2−), Te on Se (−), Se on Te (4−) and Se on Te (3−) are left out, since each doesn't hold that charge here, and gives electrons to the conduction band or to distant atoms. Whether a defect holds a charge was tested only in PBEsol or r²SCAN, so a state that is left out might be held with the Fermi level between r²SCAN's band edge and HSE06's. A hole or an electron in a wide orbital that is made of a band's own states is taken to move with that band's edge from r²SCAN to HSE06. The formation energies above include that change, which is 0.42 eV for the Te vacancy (2+), 0.21 eV for interstitial Se (+, spin 1/2), 0.42 eV for Te on Sr (2+), 0.28 eV for Te on Sr (2−), 0.57 eV for Te on Sr (4−), 0.14 eV for Te on Sr (−, spin 1/2), 0.28 eV for Te on Sr (3−, spin 1/2), 0.28 eV for Se on Te (2−) and 0.14 eV for Se on Te (−, spin 1/2)."]}, "run_times": {"this_property": ["Our DFT code, r²SCAN single point, 2 runs (8 atoms): 14 s (45 k-points) and 21 s (168 k-points) on 4 vCPUs (AMD EPYC).", "Our DFT code, r²SCAN single point with band energies (8 atoms, 90 k-points, bands at 176 k-points): 17 s on 16 vCPUs (AMD EPYC).", "Our DFT code, r²SCAN single point with band energies, 2 runs (8 atoms, 90 k-points): 19 s (bands at 20 k-points) and 25 s (bands at 30 k-points) on 4 vCPUs (AMD EPYC).", "Our DFT code, HSE06 single point with band energies (8 atoms, 72 k-points, bands at 4 k-points): 2.3 min on 16 vCPUs (AMD EPYC).", "Our DFT code, r²SCAN single point with band energies (8 atoms, 84 k-points, bands at 4 k-points): 17 s on 4 vCPUs (Intel Xeon).", "Our DFT code, r²SCAN DFPT Γ-point phonons, permittivity and Born charges with their ground state (8 atoms, 90 k-points, 420-point k-mesh for the density and further k-points of its own for the field's response): 90 s on 16 vCPUs (AMD EPYC).", "pydefect, finite-size charge corrections, 195 runs: 2 to 3 s each on 4 vCPUs, summing to 7.0 min.", "Its runs, timed or not, include those on the perfect crystal, and any on an element, but not those behind its hull of competing phases."]}}